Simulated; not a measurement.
{"material": "amorphous SiO₂/largely crystalline HfO₂ with an oxide layer of 75% B and 25% Zr", "family": "dipole layers between amorphous silica and largely crystalline hafnia", "design": {"dopant": "B", "codopant": "Zr", "share": 25}, "added_cations_1e14_per_cm2": {"B": 5.44, "Zr": 1.81}, "method": "Learned potentials made this structure. NEP89 quenched the two films, and PET-MAD relaxed them, and then, with every mass set to 25 u, melted the middle of the stack at 5000 K, held it at 3200 K for 4.5 ps, cooled it to 1400 K in 9 ps and then to 100 K, and relaxed it. r²SCAN at 500 eV (PAW, Γ point, dipole correction) then relaxed it for up to 12 steps, towards 0.12 eV/Å. Atoms tagged 0 stayed where the potentials put them, and those tagged 2 moved as one body. The undoped stacks' and crystalline oxides' values were calculated beforehand in the DFT code, with the same PAW files. A threshold shift is the vacuum step of a blank, which is the same stack with a layer of HfO₂, less this stack's.", "check_against_measurements": "This method missed its check: for six elements, differences between mean shifts were 0.32 V off, where 0.25 was allowed and predicting no change gives 0.44. That supports a large change's direction, and not its size. The other quantities are unchecked. No measured shift was compared for B. No measured shift was compared for Zr.", "limits": "There is no silicon channel, gate metal or fixed charge, and the layer was put at the interface by hand. The potentials have no explicit long-range electrostatics. PET-MAD's energies favour large dipoles more than r²SCAN's do, so it probably exaggerates differences between layers. The slab's free faces can set its gap. The melt's height is fixed by an assumed volume for each oxide, which the added thickness mostly repeats.", "note": "This is one small glass. Its step scatters from glass to glass by 0.6 to 1.2 V, depending on the layer, so only the mean of many is a prediction. A state's shares are as the DFT code divides it among the atoms, and another division would give other shares.", "zero_of_the_shifts": "The blank only adds HfO₂ to HfO₂, which should shift nothing, yet its vacuum step lies 0.26 ± 0.05 V from that of the stack with no layer, for an unknown cause. So the zero of these shifts is unsure by about that much, and those from the blank were mostly more negative than the measured ones. This layer's mean shift is negative from the blank and positive from the stack with no layer, so the calculation doesn't show which way it moves a threshold.", "threshold_shift_of_all_cells_V": {"mean": -0.006, "standard_error": 0.083, "cells": 126, "mean_from_the_stack_with_no_layer": 0.252}, "r2SCAN": {"vacuum_step_hafnia_less_silica_eV": -2.296, "slab_gap_eV": 4.001, "highest_filled_state_shares": {"Si": 0.03, "O": 0.96, "Hf": 0.0, "B": 0.0, "Zr": 0.01}, "lowest_empty_state_shares": {"Si": 0.0, "O": 0.29, "Hf": 0.19, "B": 0.03, "Zr": 0.5}, "threshold_shift_V": 0.787, "largest_force_left_eV_per_angstrom": 0.053, "dopants": {"B": {"effective_coordination_number": 3.12, "oxygen_bond_angstrom": 1.391, "share_of_its_oxygens_on_Si": 0.22, "share_of_its_oxygens_on_Hf": 0.61}, "Zr": {"effective_coordination_number": 4.32, "oxygen_bond_angstrom": 2.01, "share_of_its_oxygens_on_Si": 0.3, "share_of_its_oxygens_on_Hf": 0.5}}, "Si_O_Si_bridges": 44, "oxygens_on_one_Si": 8, "O_O_bonds": 0}, "structure_from_the_learned_potentials": {"cell_angstrom": [10.5, 10.5, 29.0], "elements": "Si O O O O O O Si O Si O O Si O Si Si O O O O O O O Si O Si Si Si O Si O O Si O Si O O O Si Si O O O O O O Si Si O O O O O O Si Si O O O O O Si Si O O O O Si O Si O Si O Hf Hf O Hf Hf Hf O O Hf Hf O O Hf Hf O Hf O O O O O O O Hf O Hf Hf O O O Hf O O O O O O Hf O O Hf O O O Hf O O O Hf O O O Hf O Hf O O O O O O O Hf Hf O Hf Hf O O O O O O O B B Zr O O O B O O Zr O B O O O B O B", "tags": "000101010101000101100110101010011100000101101001111000110010110010111110122221212221221211212122211112212211221111111222222112211121212112212111111111111111111111111", "positions_angstrom": [[4.192, 7.309, 6.409], [10.113, 2.678, 7.085], [5.676, 0.878, 5.287], [4.273, 4.533, 12.276], [7.445, 2.252, 6.793], [4.644, 7.143, 12.443], [2.158, 2.069, 6.564], [4.294, 8.626, 11.814], [2.629, 6.923, 6.182], [10.033, 1.677, 11.641], [1.363, 6.406, 8.51], [2.868, 6.307, 10.712], [7.486, 5.762, 8.744], [6.693, 7.176, 8.63], [5.198, 10.013, 6.106], [8.171, 0.342, 9.912], [8.448, 8.192, 6.543], [7.799, 5.075, 10.206], [1.08, 6.819, 12.998], [10.499, 6.681, 6.142], [5.989, 3.708, 5.419], [3.082, 2.754, 10.914], [0.758, 7.813, 10.644], [3.377, 1.341, 7.359], [10.441, 1.501, 13.178], [1.363, 6.176, 6.882], [7.352, 1.202, 14.717], [5.959, 2.256, 6.169], [5.083, 9.877, 12.441], [1.162, 3.162, 7.245], [6.44, 9.789, 7.127], [9.185, 5.524, 12.463], [1.377, 6.393, 10.117], [9.169, 0.374, 11.166], [8.837, 1.728, 7.39], [5.156, 6.067, 6.05], [8.263, 9.516, 8.946], [6.666, 4.734, 7.789], [5.213, 7.354, 9.247], [0.3, 5.473, 12.542], [4.788, 8.552, 5.503], [5.21, 2.014, 12.128], [5.183, 5.95, 10.11], [4.737, 2.256, 7.269], [6.679, 0.474, 10.562], [1.644, 3.34, 8.801], [6.424, 5.077, 6.195], [6.036, 0.636, 12.05], [7.181, 0.688, 13.186], [3.145, 2.56, 13.648], [9.181, 3.067, 11.416], [8.926, 6.031, 8.06], [8.643, 1.626, 8.997], [3.774, 10.405, 6.775], [3.901, 2.94, 12.284], [8.306, 4.425, 11.621], [4.245, 7.67, 8.007], [7.83, 5.786, 5.695], [4.836, 8.55, 10.272], [1.404, 4.589, 6.559], [0.262, 9.248, 12.96], [1.201, 8.243, 12.168], [8.938, 6.659, 6.55], [8.978, 0.225, 6.778], [7.096, 4.089, 12.653], [2.813, 1.052, 8.857], [0.676, 5.169, 10.963], [2.075, 2.157, 9.835], [0.801, 1.612, 10.624], [4.246, 5.897, 11.448], [6.16, 0.522, 15.607], [8.029, 9.513, 7.335], [9.5, 9.874, 18.243], [9.555, 1.592, 23.286], [4.307, 9.425, 22.185], [0.808, 7.986, 23.71], [6.056, 1.59, 23.287], [2.64, 2.143, 15.508], [9.555, 6.841, 23.285], [4.354, 9.759, 19.904], [2.557, 8.309, 21.893], [7.804, 9.428, 22.188], [2.556, 6.838, 23.282], [4.408, 4.498, 20.055], [0.802, 5.546, 23.652], [0.806, 4.175, 22.184], [9.532, 5.807, 19.553], [7.801, 5.548, 23.659], [2.533, 0.66, 19.504], [2.329, 1.945, 17.8], [7.807, 2.74, 23.712], [7.685, 9.759, 20.087], [6.056, 3.061, 21.897], [2.423, 9.788, 18.061], [7.807, 7.99, 23.713], [4.305, 7.986, 23.711], [7.804, 4.178, 22.186], [0.822, 1.776, 19.786], [7.791, 8.592, 18.471], [6.111, 0.835, 19.644], [7.902, 4.276, 19.882], [2.556, 3.058, 21.892], [4.304, 2.737, 23.711], [4.074, 8.52, 18.293], [7.801, 0.299, 23.661], [9.544, 0.339, 21.701], [8.759, 0.677, 15.273], [7.816, 6.945, 19.754], [0.808, 2.737, 23.71], [2.551, 0.334, 21.7], [2.504, 5.883, 19.576], [4.238, 7.028, 19.816], [2.465, 7.301, 18.009], [4.434, 3.322, 18.16], [10.362, 8.584, 16.007], [2.589, 4.433, 18.214], [9.177, 2.554, 18.55], [0.806, 9.425, 22.184], [9.554, 8.313, 21.897], [6.051, 0.338, 21.701], [0.802, 0.296, 23.654], [4.306, 4.176, 22.184], [2.552, 5.584, 21.699], [5.478, 5.107, 17.725], [9.516, 7.399, 17.849], [6.056, 6.838, 23.286], [6.05, 5.587, 21.699], [5.902, 5.936, 19.595], [0.727, 4.462, 20.032], [0.826, 9.727, 20.049], [4.306, 0.295, 23.656], [9.679, 4.764, 15.414], [6.057, 8.311, 21.897], [4.29, 1.757, 19.524], [9.543, 5.588, 21.7], [0.85, 3.244, 18.322], [9.548, 0.776, 19.677], [9.555, 3.062, 21.897], [2.556, 1.589, 23.284], [0.767, 8.58, 18.344], [4.305, 5.544, 23.655], [8.059, 5.206, 17.082], [10.224, 4.913, 17.752], [0.679, 7.014, 19.738], [4.758, 9.345, 16.558], [1.06, 3.412, 15.884], [2.71, 8.862, 12.062], [5.792, 10.209, 16.611], [9.33, 4.925, 16.713], [6.565, 6.154, 16.326], [6.466, 5.096, 14.713], [0.748, 4.374, 13.683], [7.829, 1.811, 20.255], [9.316, 7.929, 16.497], [6.531, 2.647, 18.587], [6.017, 7.531, 18.051], [10.483, 10.458, 14.493], [4.349, 2.702, 16.329], [6.914, 3.982, 14.008], [7.959, 7.87, 16.215], [7.152, 2.828, 14.714], [6.485, 10.248, 17.88], [7.852, 2.914, 19.245], [1.651, 0.465, 15.365], [0.358, 4.178, 14.971]]}, "structure_after_r2SCAN": {"cell_angstrom": [10.5, 10.5, 29.0], "elements": "Si O O O O O O Si O Si O O Si O Si Si O O O O O O O Si O Si Si Si O Si O O Si O Si O O O Si Si O O O O O O Si Si O O O O O O Si Si O O O O O Si Si O O O O Si O Si O Si O Hf Hf O Hf Hf Hf O O Hf Hf O O Hf Hf O Hf O O O O O O O Hf O Hf Hf O O O Hf O O O O O O Hf O O Hf O O O Hf O O O Hf O O O Hf O Hf O O O O O O O Hf Hf O Hf Hf O O O O O O O B B Zr O O O B O O Zr O B O O O B O B", "tags": "000101010101000101100110101010011100000101101001111000110010110010111110122221212221221211212122211112212211221111111222222112211121212112212111111111111111111111111", "positions_angstrom": [[4.192, 7.309, 6.409], [10.113, 2.678, 7.085], [5.676, 0.878, 5.287], [4.33, 4.549, 12.286], [7.445, 2.252, 6.793], [4.7, 7.15, 12.438], [2.158, 2.069, 6.564], [4.377, 8.648, 11.832], [2.629, 6.923, 6.182], [10.06, 1.739, 11.585], [1.363, 6.406, 8.51], [2.874, 6.315, 10.765], [7.486, 5.762, 8.744], [6.693, 7.176, 8.63], [5.198, 10.013, 6.106], [8.192, 0.343, 9.901], [8.448, 8.192, 6.543], [7.795, 5.101, 10.188], [1.039, 6.927, 12.956], [10.499, 6.681, 6.142], [5.989, 3.708, 5.419], [3.175, 2.834, 10.804], [0.873, 7.929, 10.593], [3.377, 1.341, 7.359], [10.427, 1.643, 13.141], [1.363, 6.176, 6.882], [7.449, 1.379, 14.605], [5.959, 2.256, 6.169], [5.23, 9.856, 12.473], [1.162, 3.162, 7.245], [6.44, 9.789, 7.127], [9.163, 5.587, 12.426], [1.417, 6.469, 10.097], [9.214, 0.415, 11.136], [8.837, 1.728, 7.39], [5.156, 6.067, 6.05], [8.263, 9.516, 8.946], [6.666, 4.734, 7.789], [5.213, 7.354, 9.247], [0.279, 5.582, 12.467], [4.788, 8.552, 5.503], [5.212, 1.997, 12.126], [5.17, 5.948, 10.095], [4.737, 2.256, 7.269], [6.702, 0.484, 10.539], [1.644, 3.34, 8.801], [6.424, 5.077, 6.195], [6.101, 0.665, 12.034], [7.319, 0.848, 13.079], [3.07, 2.586, 13.495], [9.239, 3.133, 11.325], [8.926, 6.031, 8.06], [8.643, 1.626, 8.997], [3.774, 10.405, 6.775], [3.934, 2.968, 12.204], [8.337, 4.458, 11.563], [4.245, 7.67, 8.007], [7.83, 5.786, 5.695], [4.864, 8.557, 10.278], [1.404, 4.589, 6.559], [0.323, 9.382, 12.862], [1.268, 8.341, 12.129], [8.938, 6.659, 6.55], [8.978, 0.225, 6.778], [7.112, 4.095, 12.552], [2.813, 1.052, 8.857], [0.634, 5.283, 10.902], [2.115, 2.177, 9.816], [0.882, 1.626, 10.658], [4.273, 5.908, 11.45], [6.146, 0.759, 15.358], [8.029, 9.513, 7.335], [9.523, 10.177, 17.966], [9.578, 1.964, 22.995], [4.33, 9.798, 21.894], [0.831, 8.358, 23.418], [6.078, 1.962, 22.995], [2.621, 2.263, 15.363], [9.578, 7.214, 22.994], [4.386, 10.098, 19.643], [2.58, 8.681, 21.601], [7.827, 9.8, 21.897], [2.579, 7.21, 22.991], [4.434, 4.842, 19.771], [0.825, 5.918, 23.36], [0.829, 4.547, 21.892], [9.548, 6.15, 19.258], [7.824, 5.92, 23.367], [2.55, 0.977, 19.238], [2.309, 2.187, 17.56], [7.83, 3.112, 23.421], [7.708, 10.116, 19.8], [6.079, 3.433, 21.605], [2.464, 10.07, 17.828], [7.83, 8.362, 23.421], [4.328, 8.359, 23.42], [7.827, 4.55, 21.895], [0.833, 2.112, 19.543], [7.804, 8.923, 18.217], [6.128, 1.182, 19.362], [7.918, 4.617, 19.598], [2.579, 3.43, 21.6], [4.326, 3.109, 23.419], [4.099, 8.822, 18.045], [7.824, 0.671, 23.369], [9.567, 0.711, 21.41], [8.796, 0.8, 15.244], [7.831, 7.295, 19.518], [0.831, 3.109, 23.419], [2.574, 0.706, 21.409], [2.53, 6.184, 19.275], [4.272, 7.352, 19.541], [2.504, 7.587, 17.731], [4.491, 3.647, 17.868], [10.455, 8.772, 15.838], [2.622, 4.71, 17.93], [9.198, 2.896, 18.262], [0.829, 9.797, 21.893], [9.577, 8.685, 21.606], [6.074, 0.71, 21.409], [0.825, 0.668, 23.362], [4.328, 4.548, 21.892], [2.575, 5.956, 21.408], [5.49, 5.433, 17.43], [9.502, 7.689, 17.64], [6.079, 7.211, 22.994], [6.073, 5.959, 21.408], [5.94, 6.269, 19.305], [0.761, 4.813, 19.747], [0.833, 10.074, 19.76], [4.329, 0.668, 23.365], [9.635, 4.864, 15.21], [6.08, 8.684, 21.606], [4.312, 2.096, 19.243], [9.566, 5.96, 21.408], [0.868, 3.546, 18.049], [9.57, 1.109, 19.381], [9.578, 3.435, 21.606], [2.579, 1.961, 22.992], [0.804, 8.876, 18.061], [4.328, 5.917, 23.364], [8.088, 5.538, 16.89], [10.278, 5.243, 17.475], [0.709, 7.346, 19.458], [4.745, 9.595, 16.286], [1.009, 3.52, 15.74], [2.802, 8.904, 12.112], [5.765, 10.465, 16.358], [9.328, 5.168, 16.492], [6.601, 6.452, 16.04], [6.555, 5.247, 14.545], [0.775, 4.456, 13.552], [7.855, 2.156, 19.977], [9.352, 8.163, 16.278], [6.562, 2.984, 18.3], [6.063, 7.837, 17.773], [10.51, 10.585, 14.393], [4.351, 2.907, 16.099], [6.991, 4.094, 13.909], [8.029, 8.13, 15.913], [7.291, 3.0, 14.669], [6.451, 10.534, 17.625], [7.879, 3.25, 18.965], [1.687, 0.556, 15.256], [0.32, 4.268, 14.81]]}, "run_times": ["melt and quench of 2 cells with the learned potential PET-MAD, 64 runs (165 atoms): 2,003 to 8,393 s each on 4 vCPUs (AMD EPYC, Intel Xeon).", "r²SCAN relaxation, 128 runs (165 atoms): 113 to 844 s each on 16 vCPUs (AMD EPYC, Intel Xeon).", "HSE06 single point, 4 runs (165 atoms): 447 to 680 s each on 16 vCPUs (AMD EPYC, Intel Xeon)."]}